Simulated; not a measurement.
{"formula": "Mn2C", "space_group": "Pbcn", "property": "plasma frequency and Fermi velocity", "method": {"name": "r²SCAN", "program": "The DFT code and BoltzTraP2 26.3.1", "known_error": "In our tests on 28 metals, its plasma frequencies missed the measured ones by 13% in the median and were mostly too high, most of all in the magnets Fe and FeSn, at 1.7 and 2.6 times the measured."}, "notes": ["BoltzTraP2 interpolated the bands from 275 irreducible k-points. The sums over the Fermi surface are at 300 K, without spin–orbit coupling. The plasma frequency is Drude's, unscreened. All electrons are taken to have one mean free path λ, which isn't calculated. Correlations that make electrons heavier are left out.", "These are the figures of the magnetic order that is given, and can change much with that order.", "The remaining notes are on the crystal's structure and ground state.", "r²SCAN can give a metal moments that are too large, or that the real one lacks, and can choose the wrong order."], "caution": "The crystal's structure or ground state is in some doubt; see the notes after the results.", "values": {"plasma_frequency_eV": 3.61, "rms_fermi_velocity_1e5_m_per_s": 3.21, "resistivity_times_mean_free_path_1e-16_ohm_m2": 13.4, "lowest_plasma_frequency_eV": 3.08, "highest_plasma_frequency_eV": 4.12, "resistivity_times_mean_free_path_along_best_axis_1e-16_ohm_m2": 10.5, "resistivity_times_mean_free_path_along_worst_axis_1e-16_ohm_m2": 19.7, "spin_polarisation_of_current_percent": 32}, "structure": {"cell": {"a": 4.498, "b": 5.619, "c": 4.98}, "sites": [["Mn", "8d", 0.2608, 0.121, 0.0841], ["C", "4c", 0, 0.3633, 0.25]], "relaxed_in": "r²SCAN", "starting_structure": "a calculated one from the Open Quantum Materials Database"}, "ground_state": {"method": "r²SCAN", "program": "dft", "energy_above_hull_meV_per_atom": 25, "magnetic_order": "ferromagnetic"}, "notes_on_the_results": {"notes": ["The plasma frequency is 4.12 eV along a, 3.54 along c and 3.08 along b, with a root mean square of 3.61.", "The resistivity times λ is 10.5 × 10⁻¹⁶ Ω m² along a, 12.7 along c and 19.7 along b, with a harmonic mean of 13.4.", "The mean plasma frequency is 2.93 eV for the majority spin and 2.11 eV for the minority spin, which add in squares. In these sums the two spins have 0.19 and 0.31 states per eV and atom, with root-mean-square velocities of 4.22 and 2.38 × 10⁵ m/s. With one relaxation time, the current's spin polarisation is 32%, in favour of the majority spin.", "The remaining notes are on the crystal's structure and ground state.", "The crystal lies 25 meV per atom above another structure of this formula, one built by analogy with a form of Fe₂C, in space group Pnnm."]}, "run_times": {"this_property": ["r²SCAN single point with band energies, 3 runs (12 atoms, 672 k-points, spin-polarised): from 17 s (bands at 112 k-points) to 24 s (bands at 320 k-points) on 16 vCPUs (AMD EPYC), summing to 60 s.", "BoltzTraP2, band interpolation and Boltzmann transport, 2 runs (12 atoms, 13 bands): 6 s (112 irreducible k-points) and 6 s (275 irreducible k-points) on 4 vCPUs (Intel Xeon).", "Together these used 17 vCPU-minutes."]}}